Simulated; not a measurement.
{"formula": "SrCaNi3", "space_group": "P3m1", "property": "one free layer's structure and bands, and the energy to peel it off the crystal", "method": {"name": "r²SCAN+rVV10", "program": "dft", "known_error": "Layers with moments or a Hubbard U are all but untested against measurement, and in our tests of r²SCAN+rVV10 on others its exfoliation energies lay within the wide scatter of measurements for three crystals and 35% under the one measurement for a fourth, and of gapless layers only graphene has been compared, whose work function it put 0.3 eV too low."}, "notes": ["The layer is polar, so its work functions are for its lower face and then its upper one, by the heights in its structure.", "The layer's values leave out spin–orbit coupling.", "The free layer keeps the order of spins that it has within the crystal, and no other was tried.", "r²SCAN can give a metal moments that the real one lacks, so the layer's may be false, and so may the bands that it has with them.", "The layer was relaxed with about 14 Å of vacuum between its images, keeping its symmetry, and wasn't tested for distortions or unstable vibrations. Its cell is converged to about 0.3% by its stress, with any steps made between relaxations in fixed cells.", "The space group and the ground state are the bulk crystal's, as are the sizes of the errors in the later notes, though their warnings about the method hold for the layer too."], "caution": "Some of these results are doubtful; see the notes after them.", "values": {"exfoliation_energy_meV_per_Å2": 57.0, "exfoliation_energy_meV_per_atom": 160, "layer_band_gap_eV": 0.0, "layer_states_at_fermi_level_per_eV_per_atom": 0.67, "layer_work_function_eV": [3.09, 3.08], "layer_step_in_vacuum_level_eV": 0.01, "layer_magnetic_order": "ferromagnetic", "layer_net_moment_μB_per_formula_unit": 1.02, "layer_thickness_between_outermost_nuclei_Å": 4.56, "layer_strain_when_freed_percent": 0.3, "layer_spacing_in_the_crystal_Å": 8.32, "shortest_contact_between_layers_Å": 4.33}, "structure": {"free_layer": {"layer_group_in_its_standard_setting": "p3m1", "cell": {"a": 4.034, "b": 4.034, "gamma": 120.0}, "columns": ["element", "x", "y", "height_Å", "moment_within_its_sphere_μB"], "atoms": [["Sr", 0.3333, 0.6667, 2.281, 0.0], ["Ca", 0.0, 0.0, -2.281, -0.01], ["Ni", 0.3333, 0.6667, -0.486, 0.27], ["Ni", 0.6667, 0.3333, -0.125, 0.49], ["Ni", 0.0, 0.0, 0.307, 0.24]], "relaxed_in": "r²SCAN+rVV10"}, "bulk_crystal": {"cell": {"a": 4.02, "c": 8.318}, "sites": [["Sr", "1a", 0, 0, 0], ["Ca", "1b", "1/3", "2/3", 0.4392], ["Ni", "1a", 0, 0, 0.6663], ["Ni", "1b", "1/3", "2/3", 0.7533], ["Ni", "1c", "2/3", "1/3", 0.7067]], "relaxed_in": "r²SCAN+rVV10", "starting_structure": "a calculated one from the Open Quantum Materials Database"}}, "ground_state": {"method": "r²SCAN+rVV10", "program": "dft", "energy_above_hull_meV_per_atom": 43, "magnetic_order": "ferromagnetic", "kind_of_order_is_decided_in_this_method": false}, "notes_on_the_results": {"notes": ["Those differ slightly, which adds to the error of any difference between the runs, and can by itself fail a check.", "The shortest contact between the crystal's layers is Sr–Ca, which may be partly a chemical bond, unlike those in the van der Waals crystals of our tests.", "The remaining notes are on the crystal's structure and ground state.", "The magnetic order is undecided, since the lowest states are too close to rank with confidence. DFT often gives a metal weak moments that the real one lacks, so this one's may not be real."]}, "run_times": {"this_property": ["r²SCAN+rVV10 single point, 4 runs (5 atoms, 1,568 k-points, spin-polarised): 20 to 71 s each on 16 vCPUs (AMD EPYC), summing to 2.5 min.", "r²SCAN+rVV10 single point, 2 runs (5 atoms, 196 k-points, spin-polarised, cell with vacuum): 63 to 91 s each on 4 vCPUs (AMD EPYC).", "r²SCAN+rVV10 relaxation in a fixed cell, 3 runs (5 atoms, 196 k-points, spin-polarised, cell with vacuum): from 66 s (3 steps) to 72 s (4 steps) on 16 vCPUs (AMD EPYC), summing to 3.5 min.", "r²SCAN+rVV10 single point with band energies (5 atoms, 196 k-points, bands at 115 k-points, spin-polarised, cell with vacuum): 49 s on 16 vCPUs (AMD EPYC).", "Together these used 2.0 vCPU-hours."]}}